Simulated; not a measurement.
{"formula": "MnPd2Zn", "space_group": "I4/mmm", "property": "orbital make-up of the electronic states", "method": {"name": "r²SCAN, with Löwdin's projections of the states", "program": "our DFT code", "known_error": "In our tests on 61 crystals, our DFT code and VASP agreed within 0.05 eV on a centre and 1 point on a share nine times in ten, but another choice of orbitals often changes a share by 10 to 60% of itself, and typically moves a centre by 0.1 eV, or by 0.3 for an early metal's d and 0.7 for a metal's p."}, "notes": ["Our DFT code projects the states on free atoms' orbitals, made orthogonal by Löwdin's method, and our own script averages over energy, so counts and shares are approximate.", "A shell's centre is the mean energy of the middle 80% of its filled states, over all its element's atoms, and its marks are the means around their 10% and 90% points. Its count includes its share of the bonds, so a formally empty shell has one too.", "In our tests against measurement (in arXiv:1505.05245 and arXiv:2007.11150), r²SCAN put the d states of Zn and Cd 1.6 to 3.2 eV too high.", "Energies are from the Fermi level, and states are counted down to −12 eV, or −17 for Zn 3d. A shell may have gaps between its marks, so its centre is a mean and needn't be a level. Weight in a distant band can pull a mark far out, and the centre too.", "Densities of states are of both spins, and are converged to about 5%, except beside narrow peaks and in dips. Those at the Fermi level are averaged over about 0.1 eV, so beside a steep edge they take in its tail.", "The remaining notes are on the crystal's structure and ground state.", "r²SCAN can give a metal moments that are too large, or that the real one lacks, and can choose the wrong order."], "caution": "Some of these results are doubtful; see the notes after them.", "values": {"filled_shells": {"Mn 3d": {"electrons_per_atom": 5.5, "centre_eV": -3.55, "lower_mark_eV": -5.2, "upper_mark_eV": -1.8}, "Pd 4d": {"electrons_per_atom": 9.5, "centre_eV": -3.58, "lower_mark_eV": -5.4, "upper_mark_eV": -2.0}, "Zn 3d": {"electrons_per_atom": 10.0, "centre_eV": -7.58, "lower_mark_eV": -7.7, "upper_mark_eV": -6.9}}, "states_at_the_fermi_level_per_eV_per_atom": 0.15, "mean_states_per_eV_per_atom_in_ranges_from_the_fermi_level": {"−1.5 to 0 eV": 0.27, "−0.3 to 0 eV": 0.13, "0 to 0.3 eV": 0.24, "0 to 1.5 eV": 0.57}, "shares_at_the_fermi_level_percent": {"Pd 4d": 18, "Mn 3d": 16, "the rest": 66}, "states_at_the_fermi_level_per_eV_per_atom_of_its_element": {"Mn 3d": 0.097, "Pd 4d": 0.054, "Zn 3d": 0.003}}, "structure": {"cell": {"a": 4.063, "c": 6.955}, "sites": [["Mn", "2a", 0, 0, 0], ["Pd", "4d", 0, 0.5, 0.25], ["Zn", "2b", 0, 0, 0.5]], "relaxed_in": "r²SCAN", "starting_structure": "a calculated one from the Open Quantum Materials Database"}, "ground_state": {"method": "r²SCAN", "program": "our DFT code", "energy_above_hull_meV_per_atom": 4, "magnetic_order": "antiferromagnetic"}, "notes_on_the_results": {"notes": ["Within 1.5 eV of the Fermi level the density of states, per eV and atom and averaged over about 0.1 eV, is highest (0.85) at +1.25 eV. Within 1.5 eV of the Fermi level it is lowest (0.13) at −0.25 eV.", "The rest of the states lies in shells that aren't named, such as most elements' outer s, or in no orbital, as between the atoms. At the Fermi level it is so large that the named shells are a poor description. Most metals' empty p shells aren't projected on, so their neighbours' counts and shares take in part of that weight."]}, "run_times": {"this_property": ["Our DFT code, r²SCAN single point with density of states (8 atoms, 405 k-points, 2,560-point k-mesh for the density of states, spin-polarised): 21 s on 16 vCPUs (AMD EPYC)."]}}